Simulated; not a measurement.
{"formula": "Y4Zn2GaAl", "space_group": "R-3m", "property": "relaxed structure and formation energy", "method": {"name": "r²SCAN", "program": "dft", "known_error": "On alloys and other crystals with few anions or none in our tests, it missed measured formation enthalpies by 0.05 eV per atom and volumes by 1.5% on average. Its competing phases and elements may have used one too. Put on one zero, their energies agreed within 0.13 meV per atom in nine of ten, but about one magnetic run in fifty ended in another state."}, "notes": ["A learned potential took the relaxation's first steps, and DFT finished it. No distortion of lower symmetry was looked for, except any that an order of spins or orbitals brings, so the crystal may be unstable against one.", "The hull is built from a list of measured and predicted phases of these elements, in the same method. Most of those were relaxed by a learned potential and then loosely by DFT, which in a few left the potential's cell as it was.", "In our tests the cohesive energies of 22 transition metals missed by 0.4 eV per atom on average, and a compound carries its elements' errors in proportion.", "The states at the Fermi level are averaged over about 0.1 eV.", "A label such as Y1 counts that element's sites, in the structure's order.", "Our list of phases has no other structure of this formula, so none was compared."], "structure": {"cell": {"a": 5.054, "c": 24.806}, "sites": [["Y", "6c", 0, 0, 0.1233], ["Y", "6c", 0, 0, 0.3735], ["Zn", "6c", 0, 0, 0.2462], ["Ga", "3a", 0, 0, 0], ["Al", "3b", 0, 0, 0.5]], "relaxed_in": "r²SCAN", "before_relaxation": {"source": "a calculated one from the Alexandria database", "space_group": "R-3m", "cell": {"a": 5.071, "c": 24.887}, "sites": [["Y", "6c", 0, 0, 0.1238], ["Y", "6c", 0, 0, 0.3739], ["Zn", "6c", 0, 0, 0.247], ["Ga", "3a", 0, 0, 0], ["Al", "3b", 0, 0, 0.5]]}}, "values": {"formation_energy_eV_per_atom": -0.492, "energy_above_hull_meV_per_atom": 14, "cohesive_energy_eV_per_atom": 3.72, "band_gap_eV": 0.0, "states_at_fermi_level_per_eV_per_atom": 0.56, "unenhanced_sommerfeld_coefficient_mJ_per_K2_per_mol_of_atoms": 1.33, "density_g_per_cm3": 5.29, "volume_Å3_per_atom": 22.86, "magnetic_order": "none", "dimensions_of_bonding": 3, "is_polar": false, "nearest_neighbours_Å": {"Y–Zn": 3.05, "Y–Ga": 3.06, "Y–Al": 3.11}, "neighbours": {"Y1": "4 Zn at 3.05 Å, 1 Ga at 3.06 Å, 3 Al at 3.11 Å and 6 Y (3 at 3.57 and 3 at 3.62 Å)", "Y2": "3 Ga at 3.08 Å, 1 Al at 3.14 Å, 4 Zn (3 at 3.14 and 1 at 3.16 Å) and 6 Y (3 at 3.53 and 3 at 3.57 Å)", "Zn": "8 Y (4 at 3.05, 3 at 3.14 and 1 at 3.16 Å)", "Ga": "8 Y (2 at 3.06 and 6 at 3.08 Å) [cube]", "Al": "8 Y (6 at 3.11 and 2 at 3.14 Å)"}, "shortest_distances_of_other_pairs_Å": {"Zn–Al": 3.52, "Zn–Ga": 3.63}, "lowest_mixture_of_other_formulas": [{"formula": "YZn", "space_group": "Pm-3m", "share_of_atoms": 0.5, "formation_energy_eV_per_atom": -0.385, "structure_is_from": "the Materials Project"}, {"formula": "Y3Ga2", "space_group": "I4/mcm", "share_of_atoms": 0.312, "formation_energy_eV_per_atom": -0.653, "structure_is_from": "the Materials Project"}, {"formula": "YAl2", "space_group": "Fd-3m", "share_of_atoms": 0.188, "formation_energy_eV_per_atom": -0.581, "structure_is_from": "the Materials Project"}], "energy_above_that_mixture_meV_per_atom": 14}, "notes_on_the_results": {"notes": ["The formation energy is relative to hcp Y (ferromagnetic in r²SCAN, unlike the real metal; the moments lower that metal by about 40 meV per Y atom), hcp Zn, α-Ga and fcc Al.", "No lower state came from starting with parallel or opposed spins."]}, "run_times": {"relaxation_and_ground_state": ["The learned potential PET-MAD, first guess at the structure, which DFT may not use (8 atoms): 11 s on 4 vCPUs (AMD EPYC).", "r²SCAN single point, 11 runs: from 10 s (8 atoms, 196 k-points, light settings) to 23 s (8 atoms, 196 k-points, spin-polarised, light settings) on 4 vCPUs (AMD EPYC), summing to 2.8 min.", "r²SCAN relaxation (8 atoms, 242 k-points, 4 steps): 9 s on 16 vCPUs (AMD EPYC).", "r²SCAN single point with band energies (8 atoms, 256 k-points, bands at 150 k-points): 9 s on 16 vCPUs (AMD EPYC).", "Together these used 17 vCPU-minutes."]}}